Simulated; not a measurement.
{"material": "amorphous SiO₂/largely crystalline HfO₂ with an oxide layer of 50% Cs and 50% Nb", "family": "dipole layers between amorphous silica and largely crystalline hafnia", "design": {"dopant": "Cs", "codopant": "Nb", "share": 50}, "added_cations_1e14_per_cm2": {"Cs": 3.63, "Nb": 3.63}, "method": "Learned potentials made this structure. NEP89 quenched the two films, and PET-MAD relaxed them, and then, with every mass set to 25 u, melted the middle of the stack at 5000 K, held it at 3200 K for 4.5 ps, cooled it to 1400 K in 9 ps and then to 100 K, and relaxed it. r²SCAN at 500 eV (PAW, Γ point, dipole correction) then relaxed it for up to 12 steps, towards 0.12 eV/Å. Atoms tagged 0 stayed where the potentials put them, and those tagged 2 moved as one body. The undoped stacks' and crystalline oxides' values were calculated beforehand in the DFT code, with the same PAW files. A threshold shift is the vacuum step of a blank, which is the same stack with a layer of HfO₂, less this stack's.", "check_against_measurements": "This method missed its check: for six elements, differences between mean shifts were 0.32 V off, where 0.25 was allowed and predicting no change gives 0.44. That supports a large change's direction, and not its size. The other quantities are unchecked. No measured shift was compared for Cs. No measured shift was compared for Nb.", "limits": "There is no silicon channel, gate metal or fixed charge, and the layer was put at the interface by hand. The potentials have no explicit long-range electrostatics. PET-MAD's energies favour large dipoles more than r²SCAN's do, so it probably exaggerates differences between layers. The slab's free faces can set its gap. The melt's height is fixed by an assumed volume for each oxide, which the added thickness mostly repeats.", "note": "This is one small glass. Its step scatters from glass to glass by 0.6 to 1.2 V, depending on the layer, so only the mean of many is a prediction. A state's shares are as the DFT code divides it among the atoms, and another division would give other shares.", "zero_of_the_shifts": "The blank only adds HfO₂ to HfO₂, which should shift nothing, yet its vacuum step lies 0.26 ± 0.05 V from that of the stack with no layer, for an unknown cause. So the zero of these shifts is unsure by about that much, and those from the blank were mostly more negative than the measured ones.", "threshold_shift_of_all_cells_V": {"mean": -1.12, "standard_error": 0.103, "cells": 126, "mean_from_the_stack_with_no_layer": -0.86}, "r2SCAN": {"vacuum_step_hafnia_less_silica_eV": 0.281, "slab_gap_eV": 2.896, "highest_filled_state_shares": {"O": 0.94, "Si": 0.0, "Hf": 0.06, "Cs": 0.0, "Nb": 0.0}, "lowest_empty_state_shares": {"O": 0.32, "Si": 0.0, "Hf": 0.07, "Cs": 0.0, "Nb": 0.61}, "threshold_shift_V": -0.735, "largest_force_left_eV_per_angstrom": 0.143, "dopants": {"Cs": {"effective_coordination_number": 7.11, "oxygen_bond_angstrom": 3.178, "share_of_its_oxygens_on_Si": 0.58, "share_of_its_oxygens_on_Hf": 0.42}, "Nb": {"effective_coordination_number": 5.03, "oxygen_bond_angstrom": 1.972, "share_of_its_oxygens_on_Si": 0.21, "share_of_its_oxygens_on_Hf": 0.63}}, "Si_O_Si_bridges": 45, "oxygens_on_one_Si": 7, "O_O_bonds": 0}, "structure_from_the_learned_potentials": {"cell_angstrom": [10.5, 10.5, 30.0], "elements": "O O Si Si Si O O O Si O O Si O O Si O Si O Si Si O O O O O Si O Si O O O O Si O Si Si O O Si O O O O Si O O O O O O Si O O Si O O O O O O Si O Si O Si Si O O O Si Si O O O O O O O Hf O O Hf O Hf O Hf Hf O Hf O Hf Hf O O Hf O O O Hf O O O O O O Hf O O Hf O O Hf O O Hf O Hf O Hf O Hf Hf Hf O Hf O Hf O O O Hf O O O O O O O O O Hf O O Hf O O O O Cs O Cs O Cs O Nb Nb O Nb O O O O Nb Cs", "tags": "11100011100110011011101000011110000000100010011110101111001111101011100022111121112122111221121122212221122111211111211112212211121212112211111211111111111111111111", "positions_angstrom": [[4.418, 6.813, 12.116], [9.735, 1.054, 10.201], [0.004, 5.363, 10.54], [5.177, 0.056, 6.807], [10.236, 8.836, 7.192], [8.065, 0.122, 8.506], [5.576, 4.819, 13.321], [3.517, 0.351, 10.123], [6.351, 2.443, 11.32], [1.141, 4.42, 7.586], [4.697, 5.555, 5.626], [1.716, 3.465, 11.928], [7.97, 2.605, 11.378], [2.021, 5.082, 5.221], [1.091, 3.98, 6.02], [0.934, 6.086, 9.4], [5.408, 8.703, 14.633], [6.965, 6.523, 6.769], [9.167, 10.161, 9.584], [4.659, 4.001, 9.166], [9.768, 3.964, 10.056], [5.476, 10.496, 8.37], [8.001, 6.958, 9.104], [4.266, 1.364, 6.408], [8.49, 2.088, 6.777], [3.159, 6.142, 5.752], [2.283, 10.496, 5.436], [5.084, 10.405, 9.918], [0.971, 4.93, 11.749], [2.105, 2.483, 10.561], [6.99, 7.212, 11.525], [9.384, 10.019, 6.397], [2.674, 8.983, 5.95], [4.204, 9.258, 6.527], [2.622, 1.268, 6.42], [8.585, 3.684, 6.433], [8.774, 4.814, 7.614], [2.877, 6.382, 7.339], [2.848, 1.645, 9.364], [6.706, 0.15, 6.2], [2.934, 7.616, 5.068], [1.292, 8.655, 6.781], [8.585, 9.093, 10.694], [8.154, 0.487, 6.928], [1.854, 2.555, 5.841], [3.303, 4.255, 12.067], [3.303, 4.903, 9.34], [5.187, 8.904, 10.538], [5.648, 3.646, 10.448], [9.471, 7.399, 7.0], [5.65, 3.41, 14.125], [7.084, 4.106, 5.842], [5.736, 8.966, 13.051], [9.54, 2.55, 10.891], [6.002, 0.968, 10.733], [3.818, 8.581, 14.89], [10.009, 3.853, 5.587], [5.543, 4.683, 7.99], [10.205, 7.558, 16.623], [9.489, 6.503, 11.139], [8.295, 7.471, 10.596], [5.888, 2.336, 12.898], [4.09, 5.397, 12.907], [2.164, 1.002, 7.98], [5.56, 7.935, 11.797], [2.068, 5.464, 8.402], [0.13, 2.586, 12.066], [4.054, 2.553, 8.771], [4.332, 3.07, 15.038], [8.352, 6.4, 7.632], [6.032, 5.204, 6.516], [10.206, 9.215, 8.773], [9.43, 3.22, 23.288], [1.924, 10.08, 22.669], [2.268, 10.158, 19.652], [4.698, 3.54, 20.364], [4.71, 8.171, 17.472], [7.769, 9.527, 18.238], [3.367, 8.481, 23.117], [1.815, 4.767, 18.343], [7.566, 6.721, 19.572], [8.876, 8.484, 19.658], [10.009, 8.564, 24.932], [5.905, 3.62, 21.996], [1.955, 1.486, 24.594], [3.136, 1.444, 22.931], [5.982, 9.96, 17.526], [5.088, 5.626, 22.09], [5.893, 3.328, 17.178], [4.184, 3.262, 23.083], [8.742, 1.301, 23.083], [0.708, 10.432, 20.982], [4.669, 5.234, 17.051], [6.866, 4.636, 23.828], [6.113, 10.408, 21.833], [2.367, 6.932, 16.524], [9.821, 6.914, 23.046], [7.268, 7.627, 24.859], [5.992, 6.5, 23.907], [10.081, 1.62, 21.451], [9.935, 10.055, 22.792], [1.56, 3.436, 22.794], [2.036, 8.532, 24.747], [6.836, 1.975, 22.638], [1.911, 2.385, 16.287], [0.681, 6.807, 24.507], [1.778, 6.696, 22.809], [2.13, 1.664, 21.21], [6.04, 7.199, 20.914], [2.424, 4.987, 20.92], [1.947, 4.911, 24.817], [0.41, 3.205, 17.573], [1.508, 2.376, 19.089], [4.252, 0.066, 18.309], [8.466, 1.24, 18.854], [4.569, 1.064, 21.135], [8.775, 5.124, 23.048], [7.767, 8.814, 21.248], [0.703, 3.199, 20.846], [5.404, 9.029, 20.175], [3.679, 4.82, 19.206], [3.078, 5.057, 23.108], [0.567, 3.269, 24.488], [10.004, 6.663, 19.256], [8.437, 8.424, 23.454], [9.951, 1.304, 24.775], [3.478, 1.514, 19.528], [10.186, 5.043, 21.137], [4.577, 6.563, 19.583], [7.434, 10.217, 23.451], [3.587, 8.602, 19.322], [9.971, 5.094, 24.828], [0.11, 8.475, 20.877], [5.452, 8.272, 22.67], [7.475, 6.709, 22.453], [2.966, 8.018, 21.189], [3.997, 6.647, 24.169], [4.363, 10.405, 23.355], [5.88, 7.216, 15.116], [4.154, 2.914, 18.081], [1.125, 6.735, 20.78], [7.318, 0.857, 20.392], [6.686, 1.449, 17.573], [0.743, 10.154, 24.381], [1.878, 7.346, 18.93], [9.539, 3.11, 19.403], [1.002, 4.765, 15.871], [1.883, 2.974, 13.551], [2.791, 0.115, 13.006], [6.106, 9.875, 15.52], [8.498, 1.0, 14.466], [7.208, 4.199, 18.379], [1.282, 10.002, 16.772], [3.368, 5.578, 14.387], [0.685, 6.365, 17.51], [8.599, 5.012, 19.46], [6.78, 3.413, 15.279], [2.405, 3.728, 15.154], [9.711, 4.917, 17.644], [9.637, 1.761, 17.135], [9.857, 10.349, 19.37], [7.684, 4.426, 21.106], [4.152, 6.851, 16.154], [8.613, 5.9, 14.581]]}, "structure_after_r2SCAN": {"cell_angstrom": [10.5, 10.5, 30.0], "elements": "O O Si Si Si O O O Si O O Si O O Si O Si O Si Si O O O O O Si O Si O O O O Si O Si Si O O Si O O O O Si O O O O O O Si O O Si O O O O O O Si O Si O Si Si O O O Si Si O O O O O O O Hf O O Hf O Hf O Hf Hf O Hf O Hf Hf O O Hf O O O Hf O O O O O O Hf O O Hf O O Hf O O Hf O Hf O Hf O Hf Hf Hf O Hf O Hf O O O Hf O O O O O O O O O Hf O O Hf O O O O Cs O Cs O Cs O Nb Nb O Nb O O O O Nb Cs", "tags": "11100011100110011011101000011110000000100010011110101111001111101011100022111121112122111221121122212221122111211111211112212211121212112211111211111111111111111111", "positions_angstrom": [[4.45, 6.705, 11.997], [9.736, 1.053, 10.205], [0.032, 5.359, 10.54], [5.177, 0.056, 6.807], [10.236, 8.836, 7.192], [8.065, 0.122, 8.506], [5.572, 4.69, 13.243], [3.543, 0.352, 10.139], [6.374, 2.384, 11.262], [1.141, 4.42, 7.586], [4.697, 5.555, 5.626], [1.746, 3.461, 11.916], [7.985, 2.59, 11.378], [2.021, 5.082, 5.221], [1.091, 3.98, 6.02], [0.934, 6.097, 9.384], [5.315, 8.546, 14.53], [6.965, 6.523, 6.769], [9.167, 10.163, 9.59], [4.658, 3.979, 9.158], [9.781, 3.964, 10.058], [5.476, 10.496, 8.37], [8.011, 6.964, 9.094], [4.266, 1.364, 6.408], [8.49, 2.088, 6.777], [3.159, 6.142, 5.752], [2.283, 10.496, 5.436], [5.091, 10.369, 9.912], [1.007, 4.933, 11.728], [2.064, 2.461, 10.521], [7.006, 7.172, 11.492], [9.384, 10.019, 6.397], [2.674, 8.983, 5.95], [4.204, 9.258, 6.527], [2.622, 1.268, 6.42], [8.585, 3.684, 6.433], [8.774, 4.814, 7.614], [2.877, 6.382, 7.339], [2.851, 1.631, 9.371], [6.706, 0.15, 6.2], [2.934, 7.616, 5.068], [1.292, 8.655, 6.781], [8.593, 9.083, 10.69], [8.154, 0.487, 6.928], [1.854, 2.555, 5.841], [3.344, 4.206, 11.887], [3.304, 4.888, 9.307], [5.202, 8.843, 10.457], [5.694, 3.595, 10.387], [9.471, 7.399, 7.0], [5.621, 3.271, 14.039], [7.084, 4.106, 5.842], [5.69, 8.886, 12.972], [9.562, 2.553, 10.907], [6.08, 0.9, 10.673], [3.725, 8.408, 14.744], [10.009, 3.853, 5.587], [5.543, 4.683, 7.99], [10.093, 7.263, 16.471], [9.517, 6.509, 11.124], [8.314, 7.46, 10.588], [5.818, 2.216, 12.793], [4.106, 5.296, 12.797], [2.164, 1.002, 7.98], [5.551, 7.864, 11.717], [2.068, 5.464, 8.402], [0.149, 2.601, 12.079], [4.044, 2.541, 8.753], [4.362, 2.906, 15.011], [8.352, 6.4, 7.632], [6.032, 5.204, 6.516], [10.206, 9.215, 8.773], [9.263, 2.791, 23.09], [1.757, 9.652, 22.471], [2.077, 9.757, 19.428], [4.434, 3.164, 20.12], [4.587, 7.928, 17.338], [7.614, 9.152, 18.07], [3.2, 8.052, 22.919], [1.911, 4.34, 17.451], [7.404, 6.343, 19.384], [8.707, 8.08, 19.459], [9.842, 8.136, 24.734], [5.703, 3.165, 21.765], [1.788, 1.057, 24.396], [2.969, 1.015, 22.733], [5.831, 9.681, 17.432], [4.89, 5.184, 21.894], [5.73, 2.986, 16.906], [4.017, 2.834, 22.885], [8.574, 0.873, 22.885], [0.539, 10.015, 20.783], [4.553, 5.006, 16.836], [6.698, 4.208, 23.63], [5.936, 9.991, 21.664], [2.264, 6.76, 16.342], [9.654, 6.486, 22.848], [7.1, 7.198, 24.661], [5.825, 6.072, 23.709], [9.883, 1.192, 21.234], [9.768, 9.627, 22.594], [1.393, 3.008, 22.596], [1.869, 8.103, 24.549], [6.681, 1.563, 22.447], [1.548, 2.182, 15.944], [0.514, 6.378, 24.309], [1.611, 6.267, 22.611], [1.938, 1.244, 21.004], [5.857, 6.783, 20.719], [2.103, 4.535, 20.497], [1.78, 4.483, 24.619], [0.204, 2.744, 17.411], [1.416, 2.224, 18.924], [4.125, -0.191, 18.215], [8.305, 0.848, 18.705], [4.424, 0.756, 21.01], [8.608, 4.695, 22.85], [7.594, 8.41, 21.045], [0.504, 2.814, 20.7], [5.201, 8.641, 20.019], [3.464, 4.473, 18.881], [2.911, 4.628, 22.91], [0.4, 2.84, 24.29], [9.844, 6.226, 19.043], [8.27, 7.995, 23.256], [9.784, 0.875, 24.577], [3.369, 1.247, 19.384], [9.969, 4.636, 21.002], [4.422, 6.151, 19.384], [7.267, 9.788, 23.253], [3.413, 8.237, 19.148], [9.804, 4.666, 24.63], [-0.069, 8.06, 20.662], [5.284, 7.843, 22.472], [7.299, 6.281, 22.245], [2.785, 7.601, 20.992], [3.83, 6.219, 23.971], [4.196, 9.976, 23.157], [5.812, 7.066, 14.981], [4.008, 2.592, 17.831], [0.916, 6.318, 20.612], [7.092, 0.438, 20.184], [6.559, 1.171, 17.424], [0.576, 9.725, 24.183], [1.768, 6.78, 18.763], [9.344, 2.714, 19.216], [0.735, 4.814, 15.318], [2.017, 3.055, 13.508], [3.06, 0.345, 13.213], [5.963, 9.725, 15.431], [8.381, 0.746, 14.312], [7.063, 3.931, 18.106], [1.231, 9.688, 16.458], [3.361, 5.481, 14.249], [0.561, 6.016, 17.264], [8.389, 4.621, 19.241], [6.822, 3.206, 15.115], [2.222, 3.771, 15.238], [9.674, 4.501, 17.421], [9.486, 1.278, 16.987], [9.686, 9.95, 19.203], [7.456, 4.007, 20.846], [4.048, 6.635, 15.962], [8.488, 5.719, 14.338]]}, "run_times": ["melt and quench of 2 cells with the learned potential PET-MAD, 64 runs (164 atoms): 2,175 to 7,073 s each on 4 vCPUs (AMD EPYC, Intel Xeon).", "r²SCAN relaxation, 127 runs (164 atoms): 113 to 1,420 s each on 16 vCPUs (AMD EPYC, Intel Xeon).", "HSE06 single point, 4 runs (164 atoms): 481 to 994 s each on 16 vCPUs (AMD EPYC, Intel Xeon)."]}